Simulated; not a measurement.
{"formula": "Ge3P4", "space_group": "P-43m", "property": "Raman spectrum", "method": {"name": "harmonic modes at Γ, from force constants, Born charges and Raman tensors by perturbation theory in r²SCAN, with Placzek's formula for a powder's areas at 532 nm and 300 K, off resonance", "program": "The DFT code, with our own scripts for the modes, their symmetries and their areas", "known_error": "In our tests on 40 insulators, half of 110 measured Raman lines were met within 1.4%, and nine in ten within 7%."}, "notes": ["Strongest means of largest area. Widths aren't calculated, and a narrow line may stand taller.", "Only a few kinds of bond are examined in naming a mode's motion, so it may also stretch others.", "Stability away from Γ wasn't calculated."], "caution": "Some of these results are doubtful; see the notes after them.", "values": {"lines_allowed_by_symmetry": 5, "strongest_line_cm-1": null, "strongest_line_percent_of_area": null, "strongest_line_efficiency_1e-9_per_cm_per_sr": null, "total_efficiency_1e-9_per_cm_per_sr": null, "lines": [{"frequency_cm-1": 156, "symmetry": "T2", "area_percent_of_strongest": null, "kinetic_energy_and_motion": "Ge 55%, P 45%"}, {"frequency_cm-1": 291, "symmetry": "T2", "area_percent_of_strongest": null, "kinetic_energy_and_motion": "P 56%, Ge 44%; stretches Ge–P"}, {"frequency_cm-1": 302, "symmetry": "A1", "area_percent_of_strongest": null, "kinetic_energy_and_motion": "P 100%"}, {"frequency_cm-1": 353, "symmetry": "E", "area_percent_of_strongest": null, "kinetic_energy_and_motion": "P 100%; stretches Ge–P"}, {"frequency_cm-1": 371, "symmetry": "T2", "area_percent_of_strongest": null, "kinetic_energy_and_motion": "P 63%, Ge 37%; stretches Ge–P"}], "optical_modes_by_where_symmetry_allows_them": {"Raman": "A1 + E", "Raman and infrared": "3T2", "neither Raman nor infrared": "2T1"}, "mean_electronic_permittivity": 14.06}, "structure": {"cell": {"a": 5.226}, "sites": [["Ge", "3c", 0, 0.5, 0.5], ["P", "4e", 0.2228, 0.2228, 0.2228]], "relaxed_in": "r²SCAN", "starting_structure": "a calculated one from the Alexandria database"}, "ground_state": {"method": "r²SCAN", "program": "dft", "energy_above_hull_meV_per_atom": 45, "magnetic_order": "none"}, "notes_on_the_results": {"notes": ["In r²SCAN the least direct gap is only 0.45 eV, under our limit of 0.7 eV, below which a response of third order depends strongly on the gap, and may not be converged. So the lines' areas are unsettled, and nothing that rests on them counts as a value.", "By the unsettled areas, the line of largest area, at 302 cm⁻¹ and of symmetry A1, has an efficiency of 58915 × 10⁻⁹ per cm and steradian, and 48% of the area of all the transverse lines. Together, they have 121865 × 10⁻⁹ per cm and steradian.", "In the vibration at 302 cm⁻¹, with the largest move of an atom taken as 0.1 Å, the first-order changes of length include +0.04 Å for Ge–P (2.36 Å long).", "With a least direct gap of only 0.45 eV in r²SCAN, the Raman strengths are rough, and in our test a gap of 1.2 eV gave ZnO the wrong strongest line. They grow fast as a gap narrows, so any error in the gap shows in them, and a laser of 2.33 eV that is near the real gap, or above it, gives other strengths, by resonance.", "Polar modes are given at their transverse frequencies, with only the Raman area that is scattered within about 15 cm⁻¹ of those. Their longitudinal and oblique waves scatter at other frequencies, up to 386 cm⁻¹, and are left out of the lines, the total and the shares.", "The remaining notes are on the crystal's structure and ground state.", "In r²SCAN, a gap as narrow as this crystal's is often half the real one, or less."]}, "run_times": {"this_property": ["r²SCAN DFPT Γ-point phonons, permittivity and Born charges with their ground state (7 atoms, 256 k-points, 14×14×14 k-mesh for the density and further k-points of its own for the field's response): 61 s on 4 vCPUs (AMD EPYC 9R45).", "r²SCAN DFPT Raman tensors and χ⁽²⁾ with their ground state (7 atoms, 5×5×5 k-mesh, 10×10×10 k-mesh for the density and further k-points of its own for the field's response): 3.5 min on 16 vCPUs (Intel Xeon).", "Together these used 60 vCPU-minutes."]}}